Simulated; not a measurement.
{"formula": "Re4Ge7", "space_group": "P-4c2", "property": "relaxed structure and formation energy", "method": {"name": "r²SCAN", "program": "our DFT code", "known_error": "On alloys and other crystals with few anions or none in our tests, it missed measured formation enthalpies by 0.05 eV per atom and volumes by 1.5% on average. Its competing phases and elements may have used any of our builds. Put on one zero, their energies agreed within 0.13 meV per atom in nine of ten, but about one magnetic run in fifty ended in another state."}, "notes": ["A learned potential took the relaxation's first steps, and DFT finished it. No distortion of lower symmetry was looked for, except any that an order of spins or orbitals brings, so the crystal may be unstable against one.", "The values with spin–orbit coupling rest on a further run, with no atom moved. All the others leave it out. In our tests on six compounds, our DFT code and VASP differed by 0.01 eV per atom on average in the coupling's effect on the formation energy.", "The hull is built from a list of measured and predicted phases of these elements, in the same method. Most of those were relaxed by a learned potential and then loosely by DFT, which in a few left the potential's cell as it was.", "In our tests the cohesive energies of 22 transition metals missed by 0.4 eV per atom on average, and a compound carries its elements' errors in proportion.", "A label such as Re1 counts that element's sites, in the structure's order.", "The formation energy is relative to hcp Re and diamond Ge.", "A real form can lie above another if it is made at high pressure or temperature. DFT can also misrank two forms, as r²SCAN puts rutile above anatase, and hcp Co above bcc.", "In an intermetallic compound, boride, carbide or silicide of a transition metal, the gap in r²SCAN can be too wide as well as too narrow."], "values": {"formation_energy_eV_per_atom": 0.07, "energy_above_hull_meV_per_atom": 70, "cohesive_energy_eV_per_atom": 5.14, "band_gap_eV": 0.87, "gap_is_direct": true, "least_direct_gap_eV": 0.87, "density_g_per_cm3": 12.42, "volume_Å3_per_atom": 15.24, "magnetic_order": "none", "formation_energy_with_spin_orbit_eV_per_atom": 0.109, "band_gap_with_spin_orbit_eV": 0.82, "least_direct_gap_with_spin_orbit_eV": 0.82, "dimensions_of_bonding": 3, "is_polar": false, "nearest_neighbours_Å": {"Re–Ge": 2.47}, "neighbours": {"Re1": "10 Ge (4 at 2.48, 2 at 2.85 and 4 at 3.00 Å) and 4 Re at 3.15 Å", "Re2, Re3 and Re4": "8 Ge at 2.52 to 2.75 Å and 4 Re at 3.21 to 3.22 Å", "Re5": "8 Ge at 2.47 to 2.84 Å and 4 Re (2 at 3.15 and 2 at 3.21 Å)", "Ge1 and Ge3": "5 Re at 2.47 to 2.85 Å and 5 Ge at 2.63 to 3.02 Å", "Ge2": "5 Re at 2.51 to 3.00 Å and 7 Ge at 2.69 to 3.12 Å", "Ge4": "4 Re at 2.53 to 2.64 Å and 6 Ge at 2.83 to 3.08 Å"}, "lowest_mixture_of_other_formulas": [{"formula": "Ge", "share_of_atoms": 0.636}, {"formula": "Re", "share_of_atoms": 0.364}], "energy_above_that_mixture_meV_per_atom": 70}, "structure": {"cell": {"a": 5.948, "c": 18.945}, "sites": [["Re", "2a", 0, 0, 0.25], ["Re", "2c", 0, 0, 0], ["Re", "4h", 0.5, 0.5, 0.1301], ["Re", "4i", 0, 0.5, 0.0645], ["Re", "4i", 0, 0.5, 0.3055], ["Ge", "4e", 0.3393, 0.3393, 0.25], ["Ge", "8j", 0.1494, 0.2025, 0.3872], ["Ge", "8j", 0.1521, 0.3234, 0.6823], ["Ge", "8j", 0.2358, 0.3463, 0.9625]], "relaxed_in": "r²SCAN", "before_relaxation": {"source": "a calculated one from the Materials Project", "space_group": "P-4c2", "cell": {"a": 6.023, "c": 19.181}, "sites": [["Re", "2a", 0, 0, 0.25], ["Re", "2c", 0, 0, 0], ["Re", "4h", 0.5, 0.5, 0.13], ["Re", "4i", 0, 0.5, 0.0644], ["Re", "4i", 0, 0.5, 0.3074], ["Ge", "4e", 0.3359, 0.3359, 0.25], ["Ge", "8j", 0.1515, 0.2, 0.3877], ["Ge", "8j", 0.1554, 0.322, 0.6823], ["Ge", "8j", 0.2317, 0.349, 0.9616]]}}, "notes_on_the_results": {"notes": ["Another structure of this formula, one built by analogy with a form of Re₄Si₇, in space group C2/m, lies 41 meV per atom below the crystal. That structure has a formation energy of 0.028 eV per atom and 15.3 Å³ per atom, and is listed with 22 atoms in its primitive cell. On its own mesh of k-points, that structure's gap is zero in r²SCAN.", "The relaxed crystal is itself among the listed phases, one from the Materials Project, and the Materials Project or the COD lists a sample in its space group.", "No moments survive from a start with parallel spins.", "The band gap is direct, at Γ."]}, "run_times": {"relaxation_and_ground_state": ["The learned potential PET-MAD, first guess at the structure, which DFT may not use (44 atoms): 23 s on 4 vCPUs (Intel Xeon).", "Our DFT code, r²SCAN single point, 2 runs (44 atoms): 53 s (18 k-points) and 83 s (16 k-points, spin-polarised) on 4 vCPUs (Intel Xeon).", "Our DFT code, r²SCAN single point, 2 runs (44 atoms): 28 s (128 k-points) and 55 s (64 k-points) on 16 vCPUs.", "Our DFT code, r²SCAN relaxation (44 atoms, 32 k-points, 6 steps): 47 s on 16 vCPUs (Intel Xeon).", "Our DFT code, r²SCAN single point with band energies, 3 runs (44 atoms, 32 k-points): from 27 s (bands at 23 k-points) to 2.2 min (bands at 64 k-points) on 16 vCPUs, summing to 4.3 min.", "Our DFT code, r²SCAN+SOC single point with band energies (44 atoms, 18 k-points, bands at 10 k-points): 1.9 min on 16 vCPUs (Intel Xeon).", "Together these used 2.4 vCPU-hours."]}}